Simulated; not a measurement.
{"property": "binding energies and charge levels of a defect pair", "host": "wurtzite GaN", "formula": "GaN", "space_group": "P6_3mc", "defect": "As on a site of N next to Be on a site of Ga", "symbol": "As_N–Be_Ga", "method": "The defects' values and the gaps are calculated by DFT, and not measured. The main ones are the hybrid HSE06's, with r²SCAN's beside them where those were obtained. The program is the DFT code, a plane-wave PAW code, at 420 eV, with one mean-value k-point in each supercell. In every functional the cell is held at r²SCAN's lattice, and the host's sites and the distances between them are r²SCAN's. At each charge r²SCAN relaxed many starts in the small cell (sites, bonds made or broken, spins and random moves), and the best of those in the main cell. HSE06 then relaxed the best few at the charges that might be stable, with further starts where a carrier might settle on one atom. Charged cells have Kumagai and Oba's correction (Phys. Rev. B 89, 195205), by our own code, with the static permittivity. Band edges are the perfect crystal's in the same functional, a hybrid's from a coarse mesh plus r²SCAN's change to a fine one, and they aren't shifted to the measured gap. As a check of the size, r²SCAN's lowest structures were relaxed again in the large cell. There is no spin–orbit coupling, dispersion term or vibrational energy. Each run's spin is collinear and fixed. Open shells with no net spin were tried only on dangling bonds in a covalent crystal, or where some moments had turned over by themselves. Holes on separate anions were mostly tried only with parallel spins, so their net spin is undecided.", "known_error": "Against 60 measured levels of pairs, most of them in Si and none a deep one in an oxide, this method's HSE06 missed by 0.09 eV on average and by at most 0.42, so close levels or spins may be in the wrong order, and 14 of the 60 came out metastable or at or beyond a band's edge. Against 18 measured binding energies HSE06 missed by 0.21 eV on average and by at most 0.74, nearly always binding too strongly. Other functionals' values weren't checked against measurements. Levels in wide-gap oxides and nitrides are probably less sure, since they move with the share of exact exchange. The large cell moved about 95% of r²SCAN's levels and bindings by 0.09 eV or less, though it tends to move a layered host's further. Searching 61 defects again, with three times the random moves, found a lower state in HSE06 for 5 of them, by 0.2 to 0.5 eV, and at 7 of 183 stable charges.", "definitions": "The two parts are nearest neighbours of their kinds of site, except where an atom has left its site and joins them, and an interstitial lies beside its partner or on an atom beside it. A binding energy is the separate parts' energy less the pair's, so it's positive where they attract. At a fixed charge the parts share it in the cheapest way that their counted states allow, which may leave a hole (h⁺) or an electron (e⁻) to the crystal. At a given Fermi level each has its own stable charge, and electrons come and go at that level. A neutral defect is the lowest of its neutral state and its charged ones with their carriers given to the crystal, at the band's edge or self-trapped. Each charge has the lowest sites, shape and spin that were found for it, so a level may join states on unlike sites. Levels are thermodynamic. Stable charges, structures and unlabelled values are HSE06's. A level at or just beyond an edge is of a localised state, and may lie inside the real gap, above all where HSE06's is too narrow. Another functional's values are for the same charges, from its own valence band, and may lie outside its own gap. They're left out where no such state was obtained in it, or its lowest isn't counted. A state isn't counted if a carrier has over 30% of its weight spread on the far half of the atoms, so shallow, hydrogen-like levels are missing, and such a donor or acceptor shows as charged across the gap. Nor is one in which the host breaks down at an extreme charge, by joining its anions with more holes than the parts bring or by further atoms leaving their sites, though most that have a milder charge's shape do count, as do most pairs with v_O at +2. Such states weren't searched in full. A state's energy is its cell's less the perfect cell's, with its electrons exchanged at the valence band's top and no reservoir for its atoms. Its nearest atoms are in Å from its middle. An atom's moment is the spin in its share of the cell, which can be a neighbour's dangling bond's. A small v is a vacancy.", "notes_with_values_in_HSE06_unless_they_name_another_method": ["Some of these results are doubtful; see the notes after them."], "band_gap_eV": {"HSE06": 3.2, "r2SCAN": 2.35}, "binding_energies": {"at_fixed_charge": [{"reaction": "As_N(+1) + Be_Ga(0) + 3 h⁺ → As_N–Be_Ga(+4)", "binding_eV": {"HSE06": 2.62}}, {"reaction": "As_N(+1) + Be_Ga(0) + h⁺ → As_N–Be_Ga(+2)", "binding_eV": {"HSE06": 2.13}}, {"reaction": "As_N(+1) + Be_Ga(0) → As_N–Be_Ga(+1)", "binding_eV": {"HSE06": 1.83, "r2SCAN": 1.59}}, {"reaction": "As_N(0) + Be_Ga(0) → As_N–Be_Ga(0)", "binding_eV": {"HSE06": 1.49, "r2SCAN": 1.47}}, {"reaction": "As_N(0) + Be_Ga(-1) → As_N–Be_Ga(-1)", "binding_eV": {"HSE06": 0.51, "r2SCAN": 0.45, "r2SCAN_in_the_large_cell": 0.42}}], "by_fermi_level_in_HSE06": [{"fermi_level": "the valence band's top", "reaction": "As_N(+1) + Be_Ga(0) → As_N–Be_Ga(+4) + 3 e⁻", "doubt": "Undecided, since in HSE06 it would move by +0.6 eV with the rearranged states that aren't counted.", "binding_eV": {"HSE06": 2.62}}, {"fermi_level": "mid-gap", "reaction": "As_N(0) + Be_Ga(-1) → As_N–Be_Ga(-1)", "binding_eV": {"HSE06": 0.51}}, {"fermi_level": "the conduction band's bottom", "reaction": "As_N(0) + Be_Ga(-1) → As_N–Be_Ga(-1)", "binding_eV": {"HSE06": 0.51}}], "between_neutral_defects_in_HSE06": {"binding_eV": {"HSE06": 1.49}, "with_their_carriers_in_the_crystal": []}, "further_apart_in_r2SCAN": {"charge": -1, "about": "Some pairings beyond nearest neighbours, on the nearest pair's kinds of site, each relaxed once at its spin, with no search. A negative energy means that it's bound more strongly.", "pairings": [{"sites_apart_Å": 3.23, "energy_above_the_nearest_pair_eV": {"r2SCAN": 0.65}}, {"sites_apart_Å": 3.73, "energy_above_the_nearest_pair_eV": {"r2SCAN": 0.52}}, {"sites_apart_Å": 3.74, "energy_above_the_nearest_pair_eV": {"r2SCAN": 0.48}}, {"sites_apart_Å": 3.74, "energy_above_the_nearest_pair_eV": {"r2SCAN": 0.49}}, {"sites_apart_Å": 4.54, "energy_above_the_nearest_pair_eV": {"r2SCAN": 0.35}}]}}, "stable_charges_in_HSE06": [4, 2, 1, 0, -1], "charge_transition_levels": [{"transition": "(+4/+2)", "above_valence_band_eV": {"HSE06": 0.24, "r2SCAN": -0.38, "r2SCAN_in_the_large_cell": -0.38}, "below_conduction_band_in_HSE06_eV": 2.96}, {"transition": "(+2/+1)", "above_valence_band_eV": {"HSE06": 0.3, "r2SCAN": -0.28, "r2SCAN_in_the_large_cell": -0.25}, "below_conduction_band_in_HSE06_eV": 2.9}, {"transition": "(+1/0)", "above_valence_band_eV": {"HSE06": 0.75, "r2SCAN": 0.18, "r2SCAN_in_the_large_cell": 0.18}, "below_conduction_band_in_HSE06_eV": 2.45}, {"transition": "(0/-1)", "above_valence_band_eV": {"HSE06": 1.39, "r2SCAN": 0.93, "r2SCAN_in_the_large_cell": 0.93}, "below_conduction_band_in_HSE06_eV": 1.81}], "levels_of_metastable_charges_between": [{"transition": "(+4/+3)", "above_valence_band_eV": {"HSE06": 0.36, "r2SCAN": -0.21}, "below_conduction_band_in_HSE06_eV": 2.84}, {"transition": "(+3/+2)", "above_valence_band_eV": {"HSE06": 0.13, "r2SCAN": -0.54}, "below_conduction_band_in_HSE06_eV": 3.07}], "parts_alone": {"As_N": {"stable_charges_in_HSE06": [1, 0], "charge_transition_levels": [{"transition": "(+1/0)", "above_valence_band_eV": {"HSE06": 0.4, "r2SCAN": 0.06, "r2SCAN_in_the_large_cell": 0.05}, "below_conduction_band_in_HSE06_eV": 2.79}]}, "Be_Ga": {"stable_charges_in_HSE06": [0, -1], "charge_transition_levels": [{"transition": "(0/-1)", "above_valence_band_eV": {"HSE06": 0.41, "r2SCAN": -0.09}, "below_conduction_band_in_HSE06_eV": 2.79}]}}, "states": [{"method": "HSE06", "charge": 4, "stable_for_fermi_levels_eV": [0.0, 0.24], "net_spin_μB": 1, "structure": "One As lies 0.82 Å from a 4-fold site of Ga, with 2 N at 1.92 Å and 1 Be at 2.17 Å. One Be lies between the sites, with 4 N at 1.69 to 1.91 Å, 1 As at 2.17 Å and 3 Ga at 2.31 to 2.46 Å. A 4-fold site of N is empty, 1.24 Å from the As and 3.31 Å from the Be. Those two atoms are 2.17 Å apart. Its largest moments, in μB, are 0.53 on As and 0.13 on N.", "energy_eV": {"HSE06": -780.981}, "of_which_Kumagai_Oba_correction_eV": 2.557, "nearest_atoms": ["As 0.00 0.29 0.30", "Be 0.00 -0.25 -1.80", "N 0.00 -1.84 -1.24", "N 0.00 -0.08 -3.52", "N 1.37 0.76 -0.95", "N -1.38 0.77 -0.95", "Ga 0.00 -2.17 2.21", "Ga 0.00 -2.09 -3.20", "Ga -1.89 1.10 2.28", "Ga 1.89 1.09 2.29", "Ga 1.64 0.92 -3.21", "Ga -1.64 0.92 -3.21"], "next_state_found": {"method": "HSE06", "higher_by_eV": {"HSE06": 0.59}, "net_spin_μB": 1, "structure": "One As lies between the sites, with 2 N at 1.92 Å, 1 Be at 2.11 Å and 1 Ga at 2.60 Å. One Be lies between the sites, with 3 N at 1.60 to 1.80 Å and 1 As at 2.11 Å. A 4-fold site of N is empty, 1.12 Å from the As and 3.00 Å from the Be. A 4-fold site of Ga is empty, 1.05 Å from the As and 1.08 Å from the Be. The two empty sites are 1.95 Å apart. Those two atoms are 2.11 Å apart. Its largest moments, in μB, are 0.47 on As and 0.14 on N."}}, {"method": "HSE06", "charge": 3, "stable_for_fermi_levels_eV": null, "net_spin_μB": 0, "structure": "One Be lies between the sites, with 4 N at 1.69 to 1.86 Å, 1 As at 2.23 Å and 3 Ga at 2.39 to 2.54 Å. One As lies 0.99 Å from a 4-fold site of N, with 2 N at 2.00 Å, 1 Be at 2.23 Å and 3 Ga at 2.64 to 2.71 Å. A 4-fold site of Ga is empty, 1.21 Å from the Be and 1.02 Å from the As. Those two atoms are 2.23 Å apart.", "energy_eV": {"HSE06": -780.623}, "of_which_Kumagai_Oba_correction_eV": 1.476}, {"method": "HSE06", "charge": 2, "stable_for_fermi_levels_eV": [0.24, 0.3], "net_spin_μB": 1, "structure": "One As lies 0.63 Å from a 4-fold site of N, with 1 N at 1.96 Å, 1 Be at 2.22 Å and 2 Ga at 2.35 to 2.36 Å. One Be lies 0.67 Å from a 4-fold site of Ga, with 3 N at 1.66 to 1.76 Å and 1 As at 2.22 Å. Those two atoms are 2.22 Å apart. Of the host's other atoms, these have drawn apart: Ga–N from 1.95 to 2.73 Å. Its largest moments, in μB, are 0.46 on As.", "energy_eV": {"HSE06": -780.497}, "of_which_Kumagai_Oba_correction_eV": 0.66, "nearest_atoms": ["As -0.69 -0.70 -0.51", "Be 0.69 0.70 0.51", "N 0.33 2.07 -0.37", "N 0.32 0.35 2.09", "N 1.27 -0.65 -0.46", "Ga -1.32 -2.80 0.36", "Ga -1.30 -0.59 -2.79", "Ga 1.88 3.10 0.22"], "next_state_found": {"method": "HSE06", "higher_by_eV": {"HSE06": 0.16}, "net_spin_μB": 1, "structure": "One As lies 0.58 Å from a 4-fold site of N, with 1 N at 1.96 Å, 1 Be at 2.23 Å and 3 Ga at 2.30 to 2.57 Å. One Be lies 0.72 Å from a 4-fold site of Ga, with 3 N at 1.69 to 1.74 Å and 1 As at 2.23 Å. Those two atoms are 2.23 Å apart. Of the host's other atoms, these have drawn apart: Ga–N from 1.95 to 2.80 Å. Its largest moments, in μB, are 0.48 on As."}}, {"method": "HSE06", "charge": 1, "stable_for_fermi_levels_eV": [0.3, 0.75], "net_spin_μB": 0, "structure": "One As lies 0.50 Å from a 4-fold site of N, with 1 N at 2.08 Å, 1 Be at 2.20 Å and 3 Ga at 2.30 to 2.54 Å. One Be lies 0.60 Å from a 4-fold site of Ga, with 3 N at 1.68 to 1.74 Å and 1 As at 2.20 Å. Those two atoms are 2.20 Å apart. Of the host's other atoms, these have drawn apart: Ga–N from 1.95 to 2.67 Å.", "energy_eV": {"HSE06": -780.196}, "of_which_Kumagai_Oba_correction_eV": 0.173, "nearest_atoms": ["As -0.71 -0.68 -0.49", "Be 0.71 0.68 0.49", "N 0.45 2.10 -0.37", "N 0.44 0.35 2.12", "N 1.36 -0.64 -0.44", "Ga -1.19 -2.78 0.31", "Ga -1.19 -0.65 -2.75", "Ga -2.86 0.41 0.29"], "next_state_found": {"method": "HSE06", "higher_by_eV": {"HSE06": 0.19}, "net_spin_μB": 0, "structure": "One Be lies 0.61 Å from a 4-fold site of Ga, with 3 N at 1.69 to 1.70 Å and 1 As at 2.35 Å. One As lies on a 4-fold site of N, with 3 Ga at 2.33 to 2.34 Å, 1 Be at 2.35 Å and 3 N at 2.87 to 2.98 Å. Those two atoms are 2.35 Å apart."}}, {"method": "HSE06", "charge": 0, "stable_for_fermi_levels_eV": [0.75, 1.39], "net_spin_μB": 1, "structure": "One Be lies 0.50 Å from a 4-fold site of Ga, with 3 N at 1.73 Å and 1 As at 2.28 Å. One As lies on a 4-fold site of N, with 1 Be at 2.28 Å and 3 Ga at 2.30 Å. Those two atoms are 2.28 Å apart. Its largest moments, in μB, are 0.46 on As.", "energy_eV": {"HSE06": -779.448}, "of_which_Kumagai_Oba_correction_eV": 0, "nearest_atoms": ["Be 0.93 0.53 0.40", "As -0.93 -0.53 -0.40", "N 0.57 2.05 -0.36", "N 2.06 -0.53 -0.36", "N 0.57 0.33 2.08", "Ga -1.04 -2.71 0.33", "Ga -2.86 0.46 0.34", "Ga -1.04 -0.60 -2.69"], "next_state_found": {"method": "HSE06", "higher_by_eV": {"HSE06": 0.1}, "net_spin_μB": 1, "structure": "One As lies on a 4-fold site of N, with 3 Ga at 2.29 Å and 1 Be at 2.31 Å. One Be lies 0.52 Å from a 4-fold site of Ga, with 3 N at 1.74 Å and 1 As at 2.31 Å. Those two atoms are 2.31 Å apart. Its largest moments, in μB, are 0.46 on As."}}, {"method": "HSE06", "charge": -1, "stable_for_fermi_levels_eV": [1.39, 3.2], "net_spin_μB": 0, "structure": "One As lies on a 4-fold site of N, with 1 Be at 2.12 Å and 3 Ga at 2.26 to 2.27 Å. One Be lies 0.38 Å from a 4-fold site of Ga, with 3 N at 1.78 to 1.79 Å and 1 As at 2.12 Å. Those two atoms are 2.12 Å apart.", "energy_eV": {"HSE06": -778.063}, "of_which_Kumagai_Oba_correction_eV": 0.145, "nearest_atoms": ["As 0.00 -0.99 -0.36", "Be 0.00 0.99 0.36", "N 1.52 1.60 -0.35", "N -1.52 1.60 -0.35", "N 0.00 0.72 2.13", "Ga -1.78 -2.23 0.31", "Ga 1.77 -2.22 0.31", "Ga 0.00 -1.20 -2.62"], "next_state_found": {"method": "HSE06", "higher_by_eV": {"HSE06": 0.05}, "net_spin_μB": 0, "structure": "One As lies on a 4-fold site of N, with 1 Be at 2.13 Å and 3 Ga at 2.26 Å. One Be lies 0.39 Å from a 4-fold site of Ga, with 3 N at 1.79 Å and 1 As at 2.13 Å. Those two atoms are 2.13 Å apart."}}], "search": {"charges_tried": [-3, -2, -1, 0, 1, 2, 3, 4, 5], "r2SCAN_relaxations_in_the_small_cell": 394, "r2SCAN_relaxations_in_the_main_cell": 50, "HSE06_relaxations": 43}, "host_crystal": {"lattice": "relaxed in r²SCAN", "primitive_cell_Å": ["3.1830 0.0000 0.0000", "-1.5915 2.7566 0.0000", "0.0000 0.0000 5.1833"], "atoms_Å": ["Ga 0.0000 1.8377 0.0001", "Ga 1.5915 0.9189 2.5917", "N 0.0000 1.8377 1.9530", "N 1.5915 0.9189 4.5447"], "static_permittivity_in_r2SCAN_xx_yy_zz": [9.6, 9.6, 10.6], "supercells": {"small": {"atoms": 72, "nearest_image_Å": 9.9}, "main": {"atoms": 156, "nearest_image_Å": 12.6, "matrix": [[3, -1, 1], [-2, -3, 2], [1, -2, -2]], "k_point": [0.23, 0.27, 0.25]}, "large": {"atoms": 312, "nearest_image_Å": 16.4}}}, "notes_on_the_results": {"notes_with_values_in_HSE06_unless_they_name_another_method": ["As_N–Be_Ga(+4) is metastable: in r²SCAN the same atoms are 0.26 eV lower as another defect, which isn't counted and wasn't itself searched. There: One As lies on a 4-fold site of Ga, with 3 N at 1.88 to 1.89 Å. One Be lies between the sites, with 3 N at 1.64 to 1.71 Å and 3 Ga at 2.11 to 2.24 Å. A 4-fold site of N is empty, 1.92 Å from the As and 2.68 Å from the Be. Those two atoms are 4.07 Å apart. Its largest moments, in μB, are 0.23 on Ga, 0.14 on As and 0.10 on Ga.", "As_N–Be_Ga(+4) has rearranged so that the As lies 0.82 Å from a site of Ga, so its binding and levels aren't those of a plain pair on nearest sites.", "As_N–Be_Ga(+4) has a charge correction of 2.6 eV, so its energy is less sure.", "As_N–Be_Ga(+4) fits a point charge poorly, so its correction may be off by 0.2 eV, by a rough estimate.", "In HSE06, for Fermi levels from 0.00 to 0.35 eV, the atoms of As_N–Be_Ga are lowest at the charge +5, by up to 0.60 eV, with an atom on or near another's site. That is taken as another defect and isn't counted, so the charges that are given as stable there are only metastable. There: One As lies 0.55 Å from a 4-fold site of Ga, with 3 N at 1.92 Å and 1 Be at 2.06 Å. One Be lies between the sites, with 4 N at 1.63 to 1.85 Å, 1 As at 2.06 Å and 3 Ga at 2.36 Å. A 4-fold site of N is empty, 1.41 Å from the As and 3.47 Å from the Be. Those two atoms are 2.06 Å apart.", "No state of As_N–Be_Ga(+5) was found, as each relaxation that ended had changed it into other defects or distorted the whole cell."]}, "run_times": ["search of many r²SCAN relaxations, four at a time, in the small cell, 12 runs (72 atoms): 386 to 2,914 s each on 16 vCPUs (AMD EPYC, Intel Xeon).", "r²SCAN relaxation, in the main cell, 57 runs: 49 to 426 s each on 8 vCPUs (AMD EPYC, Intel Xeon).", "HSE06 band edges, in the primitive cell (4 atoms): 11 s on 32 vCPUs (AMD EPYC).", "r²SCAN band edges, in the primitive cell, 2 runs (4 atoms): 6 to 9 s each on 32 vCPUs (AMD EPYC).", "HSE06 relaxation, in the main cell, 44 runs: 6 to 34 s each on one H100.", "r²SCAN relaxation, in the large cell: 58 s on 32 vCPUs (AMD EPYC).", "r²SCAN relaxation, in the large cell, 5 runs: 6 to 12 s each on one H100."]}